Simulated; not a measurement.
{"formula": "C14H13NO4S", "space_group": "P2_1", "property": "relaxed structure and formation energy", "method": {"name": "r²SCAN+rVV10", "program": "dft", "known_error": "On molecular and organic crystals with hydrogen in our tests, none with a Hubbard U, it put 14 formation energies 0.1 eV per atom below their measured enthalpies, and made volumes 5% too small, on average. Its competing phases and elements may have used any of our builds. Put on one zero, their energies agreed within 0.13 meV per atom in nine of ten, but about one magnetic run in fifty ended in another state."}, "notes": ["The hull is built from a list of measured and predicted phases of these elements, in the same method. Most of those were relaxed by a learned potential and then loosely by DFT, which in a few left the potential's cell as it was.", "The formation energy leaves out zero-point energy, which matters with so much hydrogen, and in our tests those of compounds rich in N–H bonds lay 0.06 to 0.19 eV per atom below their measured enthalpies.", "The cohesive energy is relative to free atoms, and not to free molecules.", "An organic compound can lie far above the hull and still keep, since its bonds change only over high barriers.", "The groups are judged by their atoms' distances, and leave out bonds to metals.", "A label such as C1 counts that element's sites, in the structure's order.", "The formation energy is relative to graphite, H₂ molecules, O₂ molecules, N₂ molecules and orthorhombic S₈.", "Our list of phases has no other structure of this formula, so none was compared.", "In a crystal of molecules, the gap in r²SCAN+rVV10 was typically 35 to 45% narrower than by G₀W₀ in our tests."], "values": {"formation_energy_eV_per_atom": -0.244, "energy_above_hull_meV_per_atom": 218, "cohesive_energy_eV_per_atom": 5.02, "band_gap_eV": 3.64, "gap_is_direct": false, "least_direct_gap_eV": 3.67, "density_g_per_cm3": 1.56, "volume_Å3_per_atom": 9.37, "magnetic_order": "none", "covalent_groups_of_non_metals_per_formula_unit": {"C14H13NO4S": 1}, "dimensions_of_bonding": 0, "is_polar": true, "nearest_neighbours_Å": {"H–O": 0.99, "H–N": 1.02, "C–H": 1.08, "C–O": 1.21, "C–C": 1.39, "O–S": 1.44}, "neighbours": {"C1": "2 O at 1.21 and 1.32 Å (126° apart) and 1 C at 1.52 Å", "C2, C3, C4, C5, C7, C9, C10, C11, C12 and C14": "1 H at 1.08 Å and 2 C at 1.39 Å (C–C–C 119 to 121°)", "C6": "1 H at 1.09 Å, 1 N at 1.46 Å and 2 C at 1.52 Å", "C8": "3 C (2 at 1.39 and 1 at 1.52 Å)", "C13": "2 C at 1.39 Å (122° apart) and 1 S at 1.76 Å", "H1, H2, H3, H4, H6, H7, H8, H9, H10, H12 and H13": "1 C at 1.08 to 1.09 Å", "H5": "1 O at 0.99 Å, facing 1 O at 1.72 Å (O–H···O 160°)", "H11": "1 N at 1.02 Å, facing 1 O at 2.37 Å (N–H···O 151°)", "O1": "1 H at 0.99 Å and 1 C at 1.32 Å", "O2": "1 C at 1.21 Å", "O3 and O4": "1 S at 1.44 to 1.45 Å", "N": "1 H at 1.02 Å, 1 C at 1.46 Å and 1 S at 1.63 Å (C–N–S 119°)", "S": "2 O at 1.44 and 1.45 Å (121° apart), 1 N at 1.63 Å and 1 C at 1.76 Å"}, "lowest_mixture_of_other_formulas": [{"formula": "C", "share_of_atoms": 0.417}, {"formula": "H2O", "space_group": "R-3", "share_of_atoms": 0.364, "formation_energy_eV_per_atom": -1.067, "structure_is_from": "the Materials Project"}, {"formula": "(NH4)2S", "space_group": "Fm-3m", "share_of_atoms": 0.125, "formation_energy_eV_per_atom": -0.377, "structure_is_from": "OQMD"}, {"formula": "(NH4)2S5", "space_group": "P2_1/c", "share_of_atoms": 0.057, "formation_energy_eV_per_atom": -0.3, "structure_is_from": "the Materials Project"}, {"formula": "CH4", "space_group": "I-43m", "share_of_atoms": 0.038, "formation_energy_eV_per_atom": -0.258, "structure_is_from": "the Materials Project"}], "energy_above_that_mixture_meV_per_atom": 218}, "structure": {"cell": {"a": 8.082, "b": 5.144, "c": 15.122, "beta": 100.46}, "sites": [["C", "2a", 0.0809, 0, 0.2679], ["C", "2a", 0.1406, 0.2547, 0.9785], ["C", "2a", 0.1647, 0.3382, 0.4499], ["C", "2a", 0.1644, 0.3372, 0.5417], ["C", "2a", 0.1739, 0.0429, 0.9274], ["C", "2a", 0.2411, 0.1425, 0.3105], ["C", "2a", 0.2282, 0.2868, 0.0659], ["C", "2a", 0.2496, 0.1444, 0.4117], ["C", "2a", 0.2482, 0.1419, 0.5959], ["C", "2a", 0.2922, 0.8583, 0.9643], ["C", "2a", 0.3342, 0.9497, 0.4658], ["C", "2a", 0.3329, 0.9489, 0.5577], ["C", "2a", 0.3506, 0.1046, 0.1006], ["C", "2a", 0.3824, 0.888, 0.0509], ["H", "2a", 0.0471, 0.3971, 0.9501], ["H", "2a", 0.0985, 0.4896, 0.4077], ["H", "2a", 0.0993, 0.4912, 0.5704], ["H", "2a", 0.1076, 0.0232, 0.8587], ["H", "2a", 0.1593, 0.5605, 0.7564], ["H", "2a", 0.2055, 0.4542, 0.1056], ["H", "2a", 0.2322, 0.343, 0.2863], ["H", "2a", 0.2486, 0.1399, 0.6676], ["H", "2a", 0.315, 0.6904, 0.9252], ["H", "2a", 0.403, 0.7993, 0.4376], ["H", "2a", 0.3849, 0.8227, 0.2799], ["H", "2a", 0.3983, 0.7953, 0.599], ["H", "2a", 0.4777, 0.7485, 0.0795], ["O", "2a", 0.0521, 0.6518, 0.7353], ["O", "2a", 0.0789, 0.7751, 0.2435], ["O", "2a", 0.3716, 0.5076, 0.7914], ["O", "2a", 0.4817, 0.4296, 0.2249], ["N", "2a", 0.3881, 0.0203, 0.2851], ["S", "2a", 0.4755, 0.1543, 0.2076]], "relaxed_in": "r²SCAN+rVV10", "before_relaxation": {"source": "a measured one from the Crystallography Open Database", "space_group": "P2_1", "cell": {"a": 8.246, "b": 5.325, "c": 15.364, "beta": 100.38}, "sites": [["C", "2a", 0.0791, 0, 0.2653], ["C", "2a", 0.1476, 0.2651, 0.9819], ["C", "2a", 0.1653, 0.3283, 0.4468], ["C", "2a", 0.1699, 0.3275, 0.5367], ["C", "2a", 0.1801, 0.0638, 0.9325], ["C", "2a", 0.2333, 0.1426, 0.3076], ["C", "2a", 0.2327, 0.2996, 0.0674], ["C", "2a", 0.2444, 0.1426, 0.4073], ["C", "2a", 0.2528, 0.1435, 0.5885], ["C", "2a", 0.2955, 0.8895, 0.9692], ["C", "2a", 0.3286, 0.9572, 0.4604], ["C", "2a", 0.3312, 0.9586, 0.5501], ["C", "2a", 0.3507, 0.1259, 0.1025], ["C", "2a", 0.3813, 0.9185, 0.0536], ["H", "2a", 0.0673, 0.3804, 0.9578], ["H", "2a", 0.1085, 0.4547, 0.4123], ["H", "2a", 0.1161, 0.4533, 0.5624], ["H", "2a", 0.1246, 0.045, 0.8745], ["H", "2a", 0.137, 0.5581, 0.749], ["H", "2a", 0.2107, 0.4374, 0.1005], ["H", "2a", 0.2229, 0.3167, 0.2867], ["H", "2a", 0.256, 0.1439, 0.6493], ["H", "2a", 0.3154, 0.75, 0.9363], ["H", "2a", 0.3835, 0.8315, 0.4353], ["H", "2a", 0.385, 0.8801, 0.277], ["H", "2a", 0.3869, 0.8322, 0.5852], ["H", "2a", 0.4594, 0.8001, 0.0778], ["O", "2a", 0.0525, 0.645, 0.7367], ["O", "2a", 0.0787, 0.7882, 0.2405], ["O", "2a", 0.3791, 0.5383, 0.7884], ["O", "2a", 0.4685, 0.4336, 0.2281], ["N", "2a", 0.3794, 0.0333, 0.2814], ["S", "2a", 0.4687, 0.1714, 0.2092]]}}, "measured": ["Measured at an unlisted temperature: a = 8.246 Å, b = 5.325 Å, c = 15.364 Å and β = 100.38° (Khan et al., Acta Crystallographica E, 2009; COD 2223415). The relaxed volume is 6.8% smaller. In the measured cell, the relaxed fractional coordinates put every atom but H within 0.15 Å of its measured place, and every H within 0.33 Å. A measured place of H is often rough, above all where it was found with X-rays, which hardly see H and put it too near the atom that it is bonded to."], "notes_on_the_results": {"notes": ["DFT reaches this structure both by itself and after a learned potential has taken the relaxation's first steps. No distortion of lower symmetry was looked for, except any that an order of spins or orbitals brings, so the crystal may be unstable against one.", "Its volume ends 7% smaller than in the measured structure from which it began. The calculation leaves out thermal and zero-point expansion.", "The strongest bonds, judged by their lengths, form separate C₁₄H₁₃O₄NS groups, and the shortest contact between those is H–O at 1.72 Å. Between atoms other than H it is O–O at 2.67 Å.", "No moments survive from a start with parallel spins.", "The band gap is indirect, from the zone-boundary point k = (0.5, 0.5, −0.5) to a point near k = (0, 0.38, 0.3). The least direct gap lies at a point near k = (0, 0.44, 0.5). Here k is in the reciprocal axes of the conventional cell."]}, "run_times": {"relaxation_and_ground_state": ["The learned potential PET-MAD, first guess at the structure, which DFT may not use (66 atoms): 39 s on 4 vCPUs (Intel Xeon).", "r²SCAN+rVV10 single point, 2 runs (66 atoms, 18 k-points, spin-polarised): 27 to 28 s each on 16 vCPUs (Intel Xeon).", "r²SCAN+rVV10 relaxation, 4 runs (66 atoms): from 15 s (12 k-points, 6 steps) to 70 s (12 k-points, 12 steps) on 16 vCPUs, summing to 3.0 min.", "r²SCAN+rVV10 single point with band energies, 3 runs (66 atoms, 18 k-points): from 35 s (bands at 43 k-points) to 70 s (bands at 23 k-points) on 16 vCPUs (Intel Xeon), summing to 2.8 min.", "Together these used 1.8 vCPU-hours."]}}